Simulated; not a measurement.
{"formula": "SrLa2Ni2", "space_group": "P4/mbm", "property": "electric field gradients and quadrupole couplings", "method": {"name": "r²SCAN", "program": "our DFT code", "known_error": "In our tests on 74 crystals, 83 quadrupole couplings of various elements lay typically 10% from the measured ones, and within 25% four times in five, though small ones can be far off."}, "notes": ["The gradients are for atoms at rest. Vzz is the tensor's principal value of largest size. A coupling is the size of eQVzz/h, for the isotope's tabulated quadrupole moment Q (Stone, IAEA, INDC(NDS)-0833, 2021).", "The gradient at Ni is less sure than the known error says. In our repeats of gradients over 0.3 × 10²¹ V/m² that passed our other checks, our DFT code's and VASP's sizes differed by over a quarter at 17 of 48 sites of Ni and 12 of 44 of Ir, against 4% of all others."], "caution": "Some of these results are doubtful; see the notes after them.", "values": {"sites": {"Sr": {"Vzz_1e21_V_per_m2": 3.87, "asymmetry": 0.0, "isotope": "87Sr", "quadrupole_coupling_size_MHz": 28.6, "highest_NQR_line_MHz": 4.76}, "La": {"Vzz_1e21_V_per_m2": 9.77, "asymmetry": 0.0, "Vzz_axis": "at right angles to c", "isotope": "139La", "quadrupole_coupling_size_MHz": 48.6, "highest_NQR_line_MHz": 10.4}, "Ni": {"Vzz_1e21_V_per_m2": -4.75, "asymmetry": 0.1, "isotope": "61Ni", "quadrupole_coupling_size_MHz": 18.6, "highest_NQR_line_MHz": 9.33}}}, "structure": {"cell": {"a": 8.077, "c": 4.072}, "sites": [["Sr", "2a", 0, 0, 0], ["La", "4h", 0.1526, 0.6526, 0.5], ["Ni", "4g", 0.3892, 0.8892, 0]], "relaxed_in": "r²SCAN", "starting_structure": "a calculated one from the Alexandria database"}, "ground_state": {"method": "r²SCAN", "program": "our DFT code", "energy_above_hull_meV_per_atom": 158, "magnetic_order": "none"}, "notes_on_the_results": {"notes": ["Among the atoms of La, Vzz lies along 2 different directions.", "At Sr and Ni, a coarser mesh of k-points may change the gradient by up to a quarter, or by 0.04 × 10²¹ V/m² where it is small."]}, "run_times": {"this_property": ["Our DFT code, r²SCAN single point with electric field gradients, 2 runs (10 atoms): 19 s (704 k-points) and 37 s (1,400 k-points) on 16 vCPUs (Intel Xeon)."]}}